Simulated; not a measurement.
{"formula": "Pr5Si4", "space_group": "P4_12_12", "property": "optical response and colour of a metal", "method": {"name": "r²SCAN", "program": "our DFT code", "known_error": "In our tests on 21 metals, its reflectance near 633 nm missed the measured one by 4 percentage points in the median, but by 19 to 28 in copper, TiN and AuAl₂, and in an earlier test by 38 in VN."}, "notes": ["The spectrum is that of independent particles, without local fields or spin–orbit coupling. The free electrons' damping isn't calculated, but taken as 0.1 eV. The transitions between bands are smeared by 0.1 eV, and their lifetimes, which would smooth peaks and dips, are left out.", "The 4f electrons of Pr are held in the core, so every transition from or to them is missing.", "The remaining notes are on the crystal's structure and ground state.", "Pr is calculated as trivalent, with its 4f electrons held in the core, so their moment and levels are left out. Its PAW file is pslibrary's, regenerated with an added f projector that was set by agreement with VASP."], "caution": "Some of these results are doubtful; see the notes after them.", "structure": {"cell": {"a": 7.959, "c": 15.393}, "sites": [["Pr", "4a", 0.191, 0.191, 0], ["Pr", "8b", 0.0103, 0.6215, 0.6977], ["Pr", "8b", 0.0204, 0.1272, 0.6249], ["Si", "8b", 0.0781, 0.2887, 0.809], ["Si", "8b", 0.169, 0.803, 0.9532]], "relaxed_in": "r²SCAN", "starting_structure": "a measured one from the Crystallography Open Database"}, "values": {"unscreened_plasma_energy_of_free_electrons_eV": null, "reflectance_percent": null, "colour_CIELAB": null}, "ground_state": {"method": "r²SCAN", "program": "our DFT code", "energy_above_hull_meV_per_atom": 0, "magnetic_order_without_4f_moments": "ferromagnetic"}, "notes_on_the_results": {"notes": ["Our DFT code's run for the spectrum lost most of the crystal's weak moments, so these figures aren't those of its magnetic state. They aren't given as values.", "The free electrons' plasma energy is 1.24 eV (1.1 across c and 1.5 along c). The plasmon is given for light polarised along c, where the crystal conducts best. That polarisation's ε₁ first rises through zero at 0.94 eV, but with an ε₂ of 15 that is too damped to count as a plasmon. The lowest zero that is sharp, or has little loss, is the plasmon at 13.47 eV.", "The transitions between bands give a mean ε₂ of 50 at 0.5 eV, 16 at 1 eV, 15 at 2 eV, 13 at 3 eV and 10 at 5 eV. For light polarised along c, their ε₂ is already over 1 at 0.3 eV, the lowest energy that is looked at, so no onset is given. A clear window, in which it stays under 1 just above the plasmon, is looked for only where the plasmon lies under 5 eV.", "At 633 nm (1.96 eV) the mean ε is 4.9 + 15i, which carries no surface plasmon at this wavelength, so that the quality −ε₁/ε₂ counts as 0, and a flat surface reflects 44%, as a mean over polarisations.", "It reflects 43% at 450 nm, 44% at 550 nm and 45% at 650 nm. In daylight that is a lightness L* of 72, with a* = 0 (red is positive and green negative) and b* = 1 (yellow is positive and blue negative), for a chroma of 1.", "An opaque piece absorbs 53% of sunlight (AM1.5G), and a free film 10 nm thick, with its ε averaged over directions, would pass 31% of daylight.", "A sphere of it in water, far smaller than the wavelength, has a cross-section for absorption, in μm² for each μm³, of 15 from 400 to 700 nm and 6.3 from 700 to 1350 nm, as means over photon energy. It has no strong, clear peak between 0.5 and 5 eV, but rises to 50 by 5 eV. The sphere's plasmon needs ε₁ near −3.5 and a small ε₂.", "From 800 to 2500 nm the transitions between bands give a mean ε₂ of 21. Within that range their ε₂ is 50 at 0.5 eV, 22 at 0.75 eV, 16 at 1 eV, 18 at 1.25 eV and 18 at 1.5 eV.", "From 0.81 eV to 0.94 eV, ε₁ is negative for one polarisation and positive for another, and that is the widest of several such stretches. But to count as hyperbolic it has to be larger in size than ε₂ in both, and no such range is 0.05 eV wide. Within that stretch it comes nearest at 0.89 eV, where ε is 3.3 + 18i across c and −3.1 + 16i along c.", "The remaining notes are on the crystal's structure and ground state.", "DFT often gives a metal weak moments, outside its 4f shells, that the real one lacks, so this one's may not be real. In the real crystal, ordered 4f spins can induce such weak moments, and set their order."]}, "run_times": {"this_property": ["Our DFT code, r²SCAN single point with independent-particle optics (36 atoms, 128 k-points, 365 empty bands, k·p interpolation between the k-points, spin-polarised): 2.6 h on 16 vCPUs (AMD EPYC)."]}}